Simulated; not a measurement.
{"formula": "Ca4MgAg", "space_group": "P4/mmm", "property": "Bader charges", "method": {"name": "r²SCAN, with Bader's analysis of the density", "program": "our DFT code", "known_error": "In our tests on over 100 crystals, our DFT code's and VASP's mean charges of an element differed by 0.01 e in the median, and by about 0.3 e at most, in perchlorates, where our DFT code's match a calculation with all the electrons."}, "notes": ["Sites are numbered by element in the order of the structure's list, and are given only where an element's atoms differ by 0.05 e or more.", "A Bader charge is not an oxidation state: in a salt it's usually smaller, and in an alloy it also counts how the atoms share the space.", "Our own script averages the atoms' charges, and gives any maximum of the density on a bond between two like atoms of a non-metal or metalloid to those atoms.", "Electrons between the atoms, as in an electride, count as an atom's unless the density has a maximum there."], "structure": {"cell": {"a": 3.788, "c": 13.779}, "sites": [["Ca", "2g", 0, 0, 0.3713], ["Ca", "2h", 0.5, 0.5, 0.1555], ["Mg", "1a", 0, 0, 0], ["Ag", "1d", 0.5, 0.5, 0.5]], "relaxed_in": "r²SCAN", "starting_structure": "a calculated one from the Alexandria database"}, "values": {"mean_charges_e": {"Ca": 1.1, "Mg": -2.29, "Ag": -2.11}, "charges_of_unlike_sites_e": {"Ca1": 1.18, "Ca2": 1.03}, "mean_basin_volumes_Å3": {"Ca": 21.1, "Mg": 63.9, "Ag": 49.4}}, "ground_state": {"method": "r²SCAN", "program": "our DFT code", "energy_above_hull_meV_per_atom": 38, "magnetic_order": "none"}, "notes_on_the_results": {"notes": ["The remaining notes are on the crystal's structure and ground state.", "The crystal lies 38 meV per atom above another structure of this formula, one built by analogy with a form of Ca₄MgAu, in space group F-43m."]}, "run_times": {"this_property": ["Our DFT code, r²SCAN single point with Bader charges (6 atoms, 486 k-points): 15 s on 4 vCPUs (AMD EPYC)."]}}